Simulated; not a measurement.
{"formula": "YIrSb", "space_group": "Pnma", "property": "Mössbauer parameters", "of": {"nucleus": "121Sb"}, "method": {"name": "r²SCAN", "program": "dft", "known_error": "In our tests its isomer shifts missed 16 measured ones by 0.5 mm/s on average, and its quadrupole couplings missed 83 measured ones of various elements, three of them Sb's, by 10% in the median."}, "notes": ["The parameters are for atoms at rest. Velocities are for the γ ray of 37.13 keV. The coupling is eQVzz, for the ground level's tabulated quadrupole moment Q of −543 mb (Stone, IAEA, INDC(NDS)-0833, 2021).", "The isomer shift is against InSb, from the density at the nucleus by a straight line that is fitted to the measured shifts of 16 sites. In our tests that line put InSb itself at +0.47 mm/s, and not at zero. How well it ranks similar crystals hasn't been tested.", "Spin–orbit coupling is left out, which can move the gradients at and beside Ir and Sb. In our tests it moved some heavy elements' by next to nothing, and Bi's in Bi₂Se₃ by over half."], "values": {"sites": {"Sb": {"isomer_shift_mm_per_s": 2.43, "quadrupole_coupling_mm_per_s": -2.97, "Vzz_1e21_V_per_m2": 6.78, "asymmetry": 0.31, "Vzz_axis": "at 83° to its shortest bond (to Ir)"}}}, "structure": {"cell": {"a": 7.18, "b": 4.496, "c": 7.886}, "sites": [["Y", "4c", 0.011, 0.25, 0.1942], ["Ir", "4c", 0.2936, 0.25, 0.9124], ["Sb", "4c", 0.1795, 0.25, 0.5894]], "relaxed_in": "r²SCAN", "starting_structure": "a calculated one, made by putting other elements into a structure from the Materials Project or the Crystallography Open Database and relaxing it with the learned potential PET-OMat"}, "ground_state": {"method": "r²SCAN", "program": "dft", "energy_above_hull_meV_per_atom": 0, "magnetic_order": "none"}, "notes_on_the_results": {"notes": ["By Löwdin's projections, Sb's valence shell holds 1.48 s and 3.58 p electrons, of which the p orbital along the axis of Vzz holds 1.17 electrons, and the two across it 1.20 each on average. These counts move charge from anions to cations, so they compare only between sites with like neighbours, and to about 0.03 electron. In our tests an imbalance of under 0.2 electron followed the gradient poorly. In a few test crystals an s electron was worth about −19 mm/s of shift, and a p electron +1."]}, "run_times": {"this_property": ["r²SCAN single point with electric field gradients, 2 runs (12 atoms): 11 s (360 k-points) and 17 s (756 k-points) on 16 vCPUs (AMD EPYC).", "r²SCAN single point (12 atoms, 360 k-points): 15 s on 16 vCPUs (AMD EPYC).", "Together these used 11 vCPU-minutes."]}}